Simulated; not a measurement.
{"material": "P4/mmm FePt(101) on R-3m PtCoO₂(01-12)", "family": "joints between two conductors", "design": {"substrate": "PtCoO2", "film": "FePt", "fit": 1}, "method": "One abrupt interface between two stoichiometric slabs in vacuum, at 0 K, with the film strained to the substrate. Indices are on the axes of each space group's standard setting. Each crystal was relaxed beforehand in r²SCAN+rVV10 in VASP. The learned potential PET-MAD ranked its faces and endings, and with D3 chose the arrangement, and but for magnetic metals and some other magnets set the film's thinning and inner displacements and each slab's far face, which DFT holds as they are. r²SCAN+rVV10 in our DFT code (PAW, 480 eV, dipole correction) relaxed up to 6 Å on each side of the interface, and the same atoms of each slab alone, for up to three pairs of endings. The values are those of the pair with the highest work of separation less the cost of its two cuts, which is the potential's less what the bare slabs gain in DFT.", "check_against_measurements": {"summary": "The works were compared with published values for 30 pairs. The 6 pairs of solid elements, whose values rest on estimated surface energies, were 0.27 J/m² off (root mean square), but the 24 of a metal on a carbide, nitride or boride, mostly measured as liquid drops and then raised by 28% (the median by which the solid metals' calculated surface energies exceed their liquids' measured surface tensions), were 1.3 J/m² too high on average, and their differences hardly beat predicting none (1.15 against 1.26 J/m²). The work functions of 41 faces, nearly all of elements, were 0.31 eV off, and 0.11 eV too low on average. Works between other compounds, and the distance, are unchecked. About a fifth of the library was added after this comparison: most of its magnets, ordered alloys and semimetals, every crystal of over 24 atoms, and those with Pr, Nd or a noble gas.", "properties": {"work of separation": {"bar": "missed, with an error in a change of 1.18 J/m², against a bar of 0.45 and 1.44 for predicting no change", "least_change_taken_as_resolved": "1.45 J/m²"}, "contact potential": {"bar": "missed, with an error in a change of 0.41 eV, against a bar of 0.30 and 0.82 for predicting no change", "least_change_taken_as_resolved": "0.45 eV"}}}, "warnings": ["Nothing tests how far the two crystals would react in time, or whether this interface could be grown. Other faces, endings or oxygen contents can give very different values."], "caution": "Some of these results are doubtful; see the notes after them.", "substrate": {"formula": "PtCoO2", "space_group": "R-3m", "lattice_lengths_A": [2.815, 2.815, 17.819], "face": "(01-12)", "cells_in_the_ending": 1, "outer_planes_before_relaxing": "O, PtCo at 0.5 Å, O at 1.1 Å, O at 2.4 Å", "on_the_relaxed_bare_face": "each element's outermost atom lies at a depth of 0.0 Å for O, 0.5 Å for Co and 0.6 Å for Pt", "bare_work_function_eV": 5.08}, "film": {"formula": "FePt", "space_group": "P4/mmm", "lattice_lengths_A": [2.727, 2.727, 3.709], "face": "(101)", "cells_in_the_ending": 1, "outer_planes_before_relaxing": "FePt, FePt at 2.2 Å", "on_the_relaxed_bare_face": "each element's outermost atom lies at a depth of 0.0 Å for Fe and 0.2 Å for Pt", "note": "The lattice lengths are the unstrained crystal's, and the bare levels the strained film's.", "bare_work_function_eV": 4.83}, "fit": "4 cells of FePt(101) on 3 of PtCoO₂(01-12), with [010] along [2-1-10], in 52.0 Å² and 108 atoms; the film is strained by +3.2% and +0.3% in the plane and −1.9% along its normal", "values": {"work_of_separation_J_per_m2": 2.68, "shortest_distance_across_A": 1.9, "contact_potential_eV": -0.26}, "standard_errors": {}, "definitions": {"work_of_separation_J_per_m2": "The energy to part the interface into two relaxed slabs, with the film still strained.", "shortest_distance_across_A": "The shortest distance between an atom of the substrate and one of the film.", "contact_potential_eV": "The film's work function less the substrate's, on the bare faces that join."}, "search": ["the learned potential PET-MAD, with D3's dispersion, relaxed 32 placings, and has a work of separation of 3.16 J/m² for this one", "PtCoO₂ ends, before relaxing and in one cell of its face, in O, PtCo at 0.5 Å, O at 1.1 Å, O at 2.4 Å", "FePt ends, before relaxing and in one cell of its face, in FePt, FePt at 2.2 Å", "FePt's (101) is (111) on the fcc-like axes that are often used for it", "the potential has no spin, and was given Cr in place of Fe", "in the search, ferromagnetic FePt kept its bulk's structure throughout"], "other_endings": [], "bonding": "shortest distance across 1.90 Å (Fe–O, the film's atom first); contacts within 1.17 times their covalent radii and 0.7 Å of both atoms' shortest: Fe–O 5.8 per nm² at 1.90–2.12 Å, Fe–Pt 3.8 per nm² at 2.51–2.58 Å, Fe–Co 3.8 per nm² at 2.58 Å, Pt–Co 3.8 per nm² at 2.63–2.74 Å, Pt–Pt 7.7 per nm² at 2.86–3.01 Å", "structure": {"cell_A": [[2.815, 0.0, 0.0], [0.0, 18.475, 0.0], [0.0, 0.0, 36.0]], "symbols": "O Co Pt O O Co Pt O O Co Pt O O Co Pt O O Co Pt O O Co Pt O O Co Pt O O Co Pt O O Co Pt O O Co Pt O O Co Pt O O Co Pt O O Co Pt O O Co Pt O O Co Pt O Fe Pt Fe Pt Fe Pt Fe Pt Fe Pt Fe Pt Fe Pt Fe Pt Fe Pt Fe Pt Fe Pt Fe Pt Fe Pt Fe Pt Fe Pt Fe Pt Fe Pt Fe Pt Fe Pt Fe Pt Fe Pt Fe Pt Fe Pt Fe Pt", "substrate_atoms": 60, "positions_from_the_learned_potential_A": [[1.41, 2.41, 6.5], [0.0, 3.49, 7.01], [1.41, 0.53, 7.06], [1.41, 4.72, 7.47], [0.0, 3.09, 8.82], [1.41, 4.24, 9.32], [2.81, 1.15, 9.36], [0.0, 5.38, 9.85], [1.41, 3.73, 11.14], [0.0, 4.87, 11.67], [1.41, 1.79, 11.67], [1.41, 6.01, 12.2], [0.0, 4.35, 13.48], [1.41, 5.49, 14.01], [2.81, 2.43, 14.01], [2.82, 0.51, 14.57], [1.41, 4.96, 15.88], [0.0, 18.39, 16.45], [1.41, 3.01, 16.36], [1.41, 1.03, 16.93], [1.41, 8.57, 6.5], [0.0, 9.65, 7.01], [1.41, 6.69, 7.06], [1.41, 10.88, 7.47], [0.0, 9.25, 8.82], [1.41, 10.4, 9.32], [2.81, 7.31, 9.36], [0.0, 11.53, 9.85], [1.41, 9.89, 11.14], [0.0, 11.03, 11.67], [1.41, 7.95, 11.67], [1.41, 12.17, 12.19], [0.0, 10.54, 13.5], [1.41, 11.7, 14.02], [2.81, 8.59, 13.98], [2.81, 6.64, 14.49], [1.41, 11.26, 15.89], [2.82, 6.15, 16.37], [1.41, 9.3, 16.32], [1.41, 7.33, 16.64], [1.41, 14.73, 6.5], [0.0, 15.81, 7.01], [1.41, 12.85, 7.06], [1.41, 17.04, 7.47], [0.0, 15.41, 8.82], [1.41, 16.55, 9.32], [2.81, 13.47, 9.36], [0.0, 17.69, 9.85], [1.41, 16.04, 11.14], [0.0, 17.19, 11.67], [1.41, 14.11, 11.67], [1.41, 18.34, 12.19], [0.0, 16.71, 13.48], [1.41, 17.85, 14.01], [2.82, 14.78, 13.97], [0.0, 12.86, 14.5], [1.41, 17.33, 15.81], [0.0, 12.43, 16.39], [1.41, 15.45, 16.33], [1.41, 13.57, 16.91], [1.41, 1.51, 29.5], [0.0, 3.82, 29.5], [1.41, 3.13, 27.35], [0.0, 0.82, 27.35], [1.41, 4.75, 25.19], [0.0, 2.45, 25.19], [1.41, 1.76, 23.04], [0.0, 4.07, 23.04], [1.41, 3.38, 20.88], [0.0, 1.07, 20.88], [1.41, 0.38, 18.73], [0.0, 2.69, 18.73], [1.41, 6.13, 29.5], [0.0, 8.44, 29.5], [1.41, 7.75, 27.35], [0.0, 5.44, 27.35], [1.41, 9.37, 25.19], [0.0, 7.06, 25.19], [1.41, 6.38, 23.04], [0.0, 8.68, 23.04], [1.41, 8.0, 20.88], [0.0, 5.69, 20.88], [1.41, 5.0, 18.73], [0.0, 7.31, 18.73], [1.41, 10.75, 29.5], [0.0, 13.06, 29.5], [1.41, 12.37, 27.35], [0.0, 10.06, 27.35], [1.41, 13.99, 25.19], [0.0, 11.68, 25.19], [1.41, 10.99, 23.04], [0.0, 13.3, 23.04], [1.41, 12.61, 20.88], [0.0, 10.31, 20.88], [1.41, 9.62, 18.73], [0.0, 11.93, 18.73], [1.41, 15.37, 29.5], [0.0, 17.68, 29.5], [1.41, 16.99, 27.35], [0.0, 14.68, 27.35], [1.41, 0.14, 25.19], [0.0, 16.3, 25.19], [1.41, 15.61, 23.04], [0.0, 17.92, 23.04], [1.41, 17.23, 20.88], [0.0, 14.92, 20.88], [1.41, 14.24, 18.73], [0.0, 16.54, 18.73]], "relaxed_positions_A": [[1.41, 2.41, 6.5], [0.0, 3.49, 7.01], [1.41, 0.53, 7.06], [1.41, 4.72, 7.47], [0.0, 3.09, 8.82], [1.41, 4.24, 9.32], [2.81, 1.15, 9.36], [0.0, 5.38, 9.85], [1.41, 3.73, 11.14], [0.0, 4.87, 11.67], [1.41, 1.79, 11.67], [1.41, 6.02, 12.18], [-0.01, 4.35, 13.47], [1.4, 5.49, 13.99], [2.82, 2.42, 14.01], [2.81, 0.52, 14.55], [1.4, 4.93, 15.8], [-0.0, 18.42, 16.46], [1.41, 3.01, 16.36], [1.4, 1.1, 16.98], [1.41, 8.57, 6.5], [0.0, 9.65, 7.01], [1.41, 6.69, 7.06], [1.41, 10.88, 7.47], [0.0, 9.25, 8.82], [1.41, 10.4, 9.32], [2.81, 7.31, 9.36], [0.0, 11.53, 9.85], [1.41, 9.89, 11.14], [0.0, 11.03, 11.67], [1.41, 7.95, 11.67], [1.41, 12.18, 12.2], [-0.01, 10.52, 13.49], [1.4, 11.67, 14.04], [2.82, 8.58, 13.98], [2.81, 6.64, 14.49], [1.4, 11.16, 15.88], [2.81, 6.07, 16.34], [1.41, 9.16, 16.33], [1.4, 7.18, 16.84], [1.41, 14.73, 6.5], [0.0, 15.81, 7.01], [1.41, 12.85, 7.06], [1.41, 17.04, 7.47], [0.0, 15.41, 8.82], [1.41, 16.55, 9.32], [2.81, 13.47, 9.36], [0.0, 17.69, 9.85], [1.41, 16.04, 11.14], [0.0, 17.19, 11.67], [1.41, 14.11, 11.67], [1.41, 18.34, 12.19], [-0.01, 16.69, 13.48], [1.4, 17.85, 14.02], [2.82, 14.74, 13.98], [-0.01, 12.82, 14.54], [1.4, 17.36, 15.81], [-0.0, 12.35, 16.42], [1.41, 15.45, 16.25], [1.4, 13.53, 16.83], [1.4, 1.45, 29.58], [-0.0, 3.76, 29.58], [1.4, 3.07, 27.43], [-0.0, 0.76, 27.43], [1.4, 4.69, 25.27], [-0.0, 2.38, 25.27], [1.4, 1.74, 23.06], [-0.0, 4.04, 23.09], [1.4, 3.29, 20.98], [-0.0, 1.09, 20.85], [1.41, 0.53, 18.8], [-0.0, 3.6, 18.79], [1.4, 6.07, 29.58], [-0.0, 8.38, 29.58], [1.4, 7.69, 27.43], [-0.0, 5.38, 27.43], [1.4, 9.31, 25.27], [-0.0, 7.0, 25.27], [1.4, 6.29, 23.09], [-0.0, 8.69, 23.19], [1.4, 7.86, 21.23], [-0.0, 5.61, 20.8], [1.4, 5.84, 18.49], [-0.01, 7.98, 19.17], [1.4, 10.68, 29.58], [-0.0, 12.99, 29.58], [1.4, 12.3, 27.43], [-0.0, 10.0, 27.43], [1.4, 13.93, 25.27], [-0.0, 11.62, 25.27], [1.4, 10.99, 23.11], [-0.0, 13.38, 23.15], [1.4, 12.5, 21.18], [-0.0, 10.23, 20.95], [1.4, 10.08, 18.67], [-0.0, 12.21, 19.05], [1.4, 15.3, 29.58], [-0.0, 17.61, 29.58], [1.4, 16.92, 27.43], [-0.0, 14.61, 27.43], [1.4, 0.07, 25.27], [-0.0, 16.24, 25.27], [1.4, 15.66, 22.94], [-0.0, 17.91, 23.06], [1.4, 17.15, 20.85], [-0.0, 14.8, 20.75], [1.4, 14.37, 18.59], [-0.0, 16.7, 18.59]], "largest_force_eV_per_A": 0.261}, "notes_on_the_results": {"warnings": ["Relaxation hadn't settled in the joined cell (0.26 eV/Å)."]}, "run_times": ["structure search with the learned potential PET-MAD and D3 (108 atoms): 180 s on 16 vCPUs (AMD EPYC).", "r²SCAN+rVV10 relaxation of a slab in our DFT code, 5 runs (48 to 108 atoms): 114 to 4,059 s each on 16 vCPUs (AMD EPYC, Intel Xeon).", "r²SCAN+rVV10 single point of a slab in our DFT code, 3 runs (48 to 108 atoms): 84 to 1,549 s each on 16 vCPUs (AMD EPYC, Intel Xeon)."]}